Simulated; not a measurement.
{"formula": "CsGeBr2F", "space_group": "Cm", "property": "Bader charges", "method": {"name": "r²SCAN+rVV10, with Bader's analysis of the density", "program": "our DFT code", "known_error": "In our tests on over 100 crystals, our DFT code's and VASP's mean charges of an element differed by 0.01 e in the median, and by about 0.3 e at most, in perchlorates, where our DFT code's match a calculation with all the electrons."}, "notes": ["A Bader charge is not an oxidation state: in a salt it's usually smaller, and in an alloy it also counts how the atoms share the space.", "Our own script averages the atoms' charges, and gives any maximum of the density on a bond between two like atoms of a non-metal or metalloid to those atoms.", "The remaining notes are on the crystal's structure and ground state.", "The gap of a halide in r²SCAN+rVV10 is typically 25 to 35% too narrow, by our tests."], "structure": {"cell": {"a": 8.199, "b": 8.002, "c": 4.772, "beta": 88.32}, "sites": [["Cs", "2a", 0, 0, 0], ["Ge", "2a", 0.4723, 0, 0.5136], ["Br", "4b", 0.2559, 0.2417, 0.4996], ["F", "2a", 0.4663, 0, 0.8924]], "relaxed_in": "r²SCAN+rVV10", "starting_structure": "a calculated one, made by putting other elements into a structure from the Materials Project or the Crystallography Open Database and relaxing it with the learned potential PET-OMat"}, "values": {"mean_charges_e": {"Cs": 0.87, "Ge": 1.2, "Br": -0.65, "F": -0.77}, "mean_basin_volumes_Å3": {"Cs": 39.5, "Ge": 19.0, "Br": 39.1, "F": 19.3}}, "ground_state": {"method": "r²SCAN+rVV10", "program": "our DFT code", "energy_above_hull_meV_per_atom": 63, "magnetic_order": "none"}, "run_times": {"this_property": ["Our DFT code, r²SCAN+rVV10 single point with Bader charges (5 atoms, 250 k-points): 63 s on 4 vCPUs (Intel Xeon)."]}}